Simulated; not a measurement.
{"formula": "Pb6B10O21", "space_group": "P-1", "property": "point defect", "of": {"defect": "interstitial O"}, "method": {"name": "DD-RSH-CAM supercell at one k-point, with the atoms held where r²SCAN left them after a search in PBEsol, and corrected for its size", "program": "VASP 6.6.1, with our DFT code for the band gap and the permittivities, and pydefect 0.10.1 for the correction"}, "notes": ["VASP then ran DD-RSH-CAM on six of the defect's structures and on the perfect cell, with the atoms held. Those are the states that were stable in r²SCAN or might become so, and the hybrid hasn't tested any other charge. The valence-band top is the perfect cell's highest level, moved by r²SCAN's step from its k-point to the true top, and the gap of 5.5 eV is DD-RSH-CAM's by our DFT code. These values leave out spin–orbit coupling, which narrows the ground state's gap by 0.22 eV. DD-RSH-CAM's share of exact exchange falls from 100% at short range to 27% at long range, which is the inverse of the crystal's electronic permittivity, and is half way between at 0.4 Å.", "Each charge's spin was chosen at a k-point that splits degenerate levels, and in PBEsol unless another came close there, so a higher one may be the true one. Only its likeliest places were calculated, so a lower one may have been missed. Only the nearest neighbours are listed, so longer bonds may be left out.", "The remaining notes are on the crystal's structure and ground state.", "The gap in r²SCAN is typically 20 to 30% too narrow, by our tests.", "With spin–orbit coupling a gap in r²SCAN is usually too narrow, so it needn't be nearer the real one than the gap without."], "caution": "Some of these results are doubtful; see the notes after them.", "structure": {"cell": {"a": 6.848, "b": 7.007, "c": 11.185, "alpha": 82.92, "beta": 78.3, "gamma": 61.16}, "sites": [["Pb", "2i", 0.0344, 0.7608, 0.5898], ["Pb", "2i", 0.241, 0.2638, 0.064], ["Pb", "2i", 0.3438, 0.1433, 0.6986], ["B", "2i", 0.1674, 0.5344, 0.2979], ["B", "2i", 0.2179, 0.869, 0.9451], ["B", "2i", 0.2768, 0.8255, 0.2415], ["B", "2i", 0.4444, 0.5672, 0.796], ["B", "2i", 0.4727, 0.3291, 0.4272], ["O", "1a", 0, 0, 0], ["O", "2i", 0.0312, 0.4816, 0.7112], ["O", "2i", 0.1135, 0.7674, 0.2938], ["O", "2i", 0.2328, 0.0375, 0.2379], ["O", "2i", 0.2455, 0.4286, 0.4179], ["O", "2i", 0.2604, 0.6828, 0.8919], ["O", "2i", 0.3519, 0.4227, 0.2002], ["O", "2i", 0.3717, 0.6641, 0.6739], ["O", "2i", 0.3737, 0.9359, 0.9455], ["O", "2i", 0.4475, 0.7778, 0.471], ["O", "2i", 0.4989, 0.6697, 0.2001]], "relaxed_in": "r²SCAN", "starting_structure": "a measured one from the Crystallography Open Database"}, "values": {"host_band_gap_eV": 5.52, "stable_charges": [2, 0, -1, -2], "transition_levels": [{"charges": "+2/0", "above_valence_band_eV": 1.04, "below_conduction_band_eV": 4.48}, {"charges": "0/-1", "above_valence_band_eV": 2.36, "below_conduction_band_eV": 3.16}, {"charges": "-1/-2", "above_valence_band_eV": 2.75, "below_conduction_band_eV": 2.76}]}, "ground_state": {"method": "r²SCAN", "program": "our DFT code", "energy_above_hull_meV_per_atom": 1, "magnetic_order": "none"}, "notes_on_the_results": {"notes": ["Charges from +2 to −2 were calculated, in a supercell of 111 atoms whose images lie 11.9 Å apart. There, at one mean-value k-point, away from Γ, VASP relaxed 17 defect structures with PBEsol, and then, with r²SCAN, the best at each charge that the defect held. A relaxation stops, often at its first step in the second functional, once it is predicted to gain under 4 meV more in the first or 8 meV in the second, and that gain is counted. One that runs out of steps may have up to 50 meV left. The size correction (after Kumagai and Oba) uses a static permittivity taken as 10.6 to 19.3 by axis. In our DFT code's perturbation theory with r²SCAN a polar vibration is too near zero in frequency to fix the permittivity, and that vibration is taken as real and very soft.", "As the Fermi level rises through the gap, the defect's charge goes from +2 to 0, then −1, then −2. (+2/0) lies 1.04 eV above the valence-band top and 4.48 eV below the conduction-band bottom. It takes more than one electron at once (negative U), and there the charge +1 lies 0.16 eV higher. (0/−1) lies 2.36 eV above the valence-band top and 3.16 eV below the conduction-band bottom. (−1/−2) lies 2.75 eV above the valence-band top and 2.76 eV below the conduction-band bottom.", "Counting from the valence-band top, the study from r²SCAN's energies, in HSE06's gap of 4.4 eV, has (+2/0) at 0.52 eV; (0/−1) at 1.36 eV; (−1/−2) at 1.83 eV. That puts (+2/0) 3.84 eV, (0/−1) 3.00 eV and (−1/−2) 2.53 eV below HSE06's conduction-band bottom.", "At a charge of −2, it has 1 B at 1.34 Å, and one O atom has moved 1.2 Å away from it. At a charge of −1, with one unpaired electron and 61% of the atoms' spin on one O, it has 2 Pb at 2.18 to 2.32 Å, and one O atom has moved 0.9 Å away from it. At a charge of 0, it has 1 O at 1.48 Å. At a charge of +2, it has 2 Pb at 2.09 Å.", "At a charge of +1, DD-RSH-CAM leaves a force of 2.3 eV/Å, net of any in the perfect cell, on an atom of a localised state that misses being stable by 0.16 eV, so that state might gain up to some tenths of an eV by relaxing.", "In the study in r²SCAN, the last hole at a charge of +2 is bound hardly more deeply, if at all, than one that traps itself in the perfect crystal, which gains 0.44 eV with its self-interaction avoided. So it may belong or pass to the host, and that charge may not be stable. In our tests on nine oxides of Zn, Cd or main-group metals, DD-RSH-CAM's gap was always wider than the measured one, by 0.7 eV on average. So this gap may be too wide, and levels may lie nearer one edge or both than is given."], "on_the_method": {"known_error": "This sort of defect wasn't checked systematically, but donors' levels deeper than 0.1 eV were 0.4 eV from measured ones on average, and anion vacancies' 0.2 eV."}}, "run_times": {"this_property": ["Our DFT code, r²SCAN DFPT permittivity and Born charges with their ground state (37 atoms, 24 k-points, further k-points of its own for the field's response): 33 s on 16 vCPUs (Intel Xeon).", "Our DFT code, RPA@r²SCAN dielectric matrix at one q-point with its ground state (37 atoms, 4 k-points, 1,920 empty bands, 150 eV screening cutoff): 1.9 min on 16 vCPUs (AMD EPYC).", "Our DFT code, DD-RSH-CAM single point (37 atoms, 18 k-points): 3.4 min on 16 vCPUs (Intel Xeon).", "Our DFT code, DD-RSH-CAM's screened stand-in single point with band energies (37 atoms, 18 k-points, bands at 3 k-points): 4.1 min on 16 vCPUs (Intel Xeon).", "Our DFT code, r²SCAN single point (37 atoms, 24 k-points): 6 s on 16 vCPUs (AMD EPYC).", "Our DFT code, HSE06 single point with band energies (37 atoms, 18 k-points, bands at 3 k-points): 3.5 min on 16 vCPUs (AMD EPYC).", "Our DFT code, r²SCAN single point with band energies (37 atoms, 48 k-points, bands at 4 k-points): 16 s on 16 vCPUs (AMD EPYC).", "Our DFT code, r²SCAN DFPT Γ-point phonons, permittivity and Born charges with their ground state (37 atoms, 24 k-points, further k-points of its own for the field's response): 2.1 min on 16 vCPUs (Intel Xeon).", "pydefect, finite-size charge corrections, 32 runs: 2 to 6 s each on 4 vCPUs (AMD EPYC), summing to 1.7 min.", "Its runs, timed or not, include those on the perfect crystal, and the semilocal search for the defect's structures."]}}